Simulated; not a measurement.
{"formula": "CuGaTeSe", "space_group": "I2_12_12_1", "property": "Seebeck coefficient against doping and temperature", "of": {"carriers": "electrons"}, "method": {"name": "Boltzmann equation at a constant relaxation time, on r²SCAN's bands with spin–orbit coupling and without rVV10", "program": "The DFT code and BoltzTraP2 26.3.1", "known_error": "In our tests on 18 doped crystals with gaps under 1 eV in r²SCAN, it missed 76 measured coefficients by 24 μV/K in the median, and nine in ten by under 100."}, "notes": ["BoltzTraP2 interpolated the bands from 208 k-points that symmetry leaves distinct, and misses further points near the edges by about 1 meV.", "The undoped values hang on the gap, and the coefficient above all on the assumption that electrons and holes have the same relaxation time. At 300 K they hold only for a perfect crystal, since a real one's defects can outnumber so few carriers.", "Each mass is that of one parabolic band with as many electrons and the same conductivity or Seebeck coefficient. Those are of the electrons alone, and count the undoped crystal's own among them.", "The values without an axis are for grains of all orientations side by side.", "While one sign of carrier conducts, the coefficient depends on how the relaxation time changes with energy, and not on its length. The second set of values has scattering in proportion to the density of states, which in doped crystals missed measurements by more, nearly always falling short, and sometimes had the wrong sign.", "Doping only moves the Fermi level in the static crystal's bands, which is crude at 10²¹ per cm³. Phonon drag and polarons are left out, and whether the crystal can be so doped or so heated isn't calculated.", "The remaining notes are on the crystal's structure and ground state.", "r²SCAN+rVV10 puts Cu's and Ag's filled d levels too high, so such a compound's gap is typically 0.6 to 1.1 eV too narrow, and can close.", "With spin–orbit coupling a gap in r²SCAN+rVV10 is usually too narrow, so it needn't be nearer the real one than the gap without."], "caution": "Some of these results are doubtful; see the notes after them.", "values": {"net_doping_per_cm3": [1e+18, 1e+19, 1e+20, 1e+21], "seebeck_coefficient_microvolt_per_K": {"300 K": [-179, -62, -53, null], "600 K": [-280, -137, -98, null], "900 K": [-253, -217, -140, null]}, "seebeck_coefficient_with_scattering_by_density_of_states_microvolt_per_K": {"300 K": [-120, -16, 8, null], "600 K": [-201, -46, 28, null], "900 K": [-219, -91, 18, null]}, "seebeck_coefficient_by_axis_microvolt_per_K": {"a": {"300 K": [-179, -62, -53, null], "600 K": [-280, -136, -99, null], "900 K": [-253, -217, -143, null]}, "b": {"300 K": [-179, -63, -56, null], "600 K": [-282, -140, -104, null], "900 K": [-256, -223, -148, null]}, "c": {"300 K": [-179, -62, -50, null], "600 K": [-279, -135, -92, null], "900 K": [-250, -210, -130, null]}}, "conductivity_over_relaxation_time_1e18_per_ohm_m_s": {"300 K": [0.3, 2.2, 11, null], "600 K": [0.25, 1.9, 11, null], "900 K": [0.35, 1.6, 10, null]}, "conductivity_over_relaxation_time_by_axis_1e18_per_ohm_m_s": {"a": {"300 K": [0.31, 2.3, 12, null], "600 K": [0.26, 2.0, 11, null], "900 K": [0.36, 1.7, 10, null]}, "b": {"300 K": [0.28, 2.0, 11, null], "600 K": [0.23, 1.8, 11, null], "900 K": [0.33, 1.5, 10, null]}, "c": {"300 K": [0.31, 2.2, 11, null], "600 K": [0.25, 2.0, 11, null], "900 K": [0.35, 1.6, 9.7, null]}}, "undoped_seebeck_coefficient_microvolt_per_K": {"300 K": -582, "600 K": -284, "900 K": -195}, "undoped_seebeck_coefficient_with_scattering_by_density_of_states_microvolt_per_K": {"300 K": -779, "600 K": -382, "900 K": -249}, "undoped_seebeck_coefficient_by_axis_microvolt_per_K": {"a": {"300 K": -575, "600 K": -286, "900 K": -196}, "b": {"300 K": -584, "600 K": -283, "900 K": -195}, "c": {"300 K": -587, "600 K": -284, "900 K": -194}}, "undoped_conductivity_over_relaxation_time_1e18_per_ohm_m_s": {"300 K": 0.00011, "600 K": 0.031, "900 K": 0.26}, "undoped_conductivity_over_relaxation_time_by_axis_1e18_per_ohm_m_s": {"a": {"300 K": 0.00012, "600 K": 0.033, "900 K": 0.27}, "b": {"300 K": 0.00011, "600 K": 0.029, "900 K": 0.25}, "c": {"300 K": 0.00012, "600 K": 0.032, "900 K": 0.26}}, "undoped_carriers_of_each_sign_per_cm3": {"300 K": 310000000000000.0, "600 K": 1.1e+17, "900 K": 1.2e+18}, "fermi_level_above_the_conduction_band_bottom_eV": {"300 K": [0.03, 0.17, 0.4, null], "600 K": [-0.03, 0.14, 0.38, null], "900 K": [-0.08, 0.08, 0.34, null]}, "conductivity_mass_in_electron_masses": {"300 K": [0.094, 0.13, 0.25, null], "600 K": [0.12, 0.15, 0.26, null], "900 K": [0.15, 0.18, 0.28, null]}, "seebeck_mass_in_electron_masses": {"300 K": [0.08, 0.098, 0.39, null], "600 K": [0.096, 0.12, 0.38, null], "900 K": [0.14, 0.18, 0.4, null]}, "highest_power_factor_over_relaxation_time_1e10_W_per_m_K2_s": {"300 K": 3.4, "600 K": 13, "900 K": 26}, "doping_at_that_power_factor_per_cm3": {"300 K": 2e+20, "600 K": 3e+20, "900 K": 3e+20}, "seebeck_coefficient_at_that_power_factor_microvolt_per_K": {"300 K": -41, "600 K": -76, "900 K": -106}, "with_a_coefficient_of_at_least_100_microvolt_per_K": {"highest_power_factor_over_relaxation_time_1e10_W_per_m_K2_s": {"300 K": 1.0, "600 K": 10}, "doping_at_that_power_factor_per_cm3": {"300 K": 2e+18, "600 K": 9e+19}, "seebeck_coefficient_at_that_power_factor_microvolt_per_K": {"300 K": -134, "600 K": -100}}, "gap_of_these_bands_eV": 0.46}, "structure": {"cell": {"a": 5.789, "b": 5.816, "c": 11.484}, "sites": [["Cu", "4c", 0, 0.25, 0.1121], ["Ga", "4c", 0, 0.25, 0.6184], ["Te", "4a", 0.7656, 0, 0.25], ["Se", "4b", 0.25, 0.0001, 0]], "relaxed_in": "r²SCAN+rVV10", "starting_structure": "a calculated one from the Materials Project"}, "ground_state": {"method": "r²SCAN+rVV10", "program": "dft", "energy_above_hull_meV_per_atom": 24, "magnetic_order": "none"}, "notes_on_the_results": {"notes": ["The undoped crystal's own electrons and holes change the coefficient by 10 μV/K or more up to 10¹⁸ per cm³ at 900 K, and the second set's often at heavier doping and lower temperature too. Those values hang on the gap, and on giving electrons and holes the same relaxation time. r²SCAN usually makes a gap too narrow. HSE06 gives these bands a gap of 1.09 eV.", "The bands have a gap of 0.46 eV, against a gap of 0.58 eV without spin–orbit coupling.", "Within 0.3 eV of their bottom, the conduction bands have minima at Γ (one valley).", "A null Seebeck coefficient at one doping is where the Fermi level would lie over 0.5 eV beyond the gap, which wasn't calculated.", "The highest power factor is sought among the dopings of 10¹⁷ to 10²¹ per cm³ that give the coefficient the carriers' own sign, and leave the Fermi level within 0.5 eV of the gap. At 300, 600 and 900 K it is still rising at one of those limits. At 300 and 600 K its coefficient is under 100 μV/K in size, so the carriers' own conduction of heat would leave a poor thermoelectric."]}, "run_times": {"this_property": ["r²SCAN single point, 2 runs (8 atoms): 10 s (48 k-points) and 18 s (200 k-points) on 4 vCPUs (AMD EPYC).", "r²SCAN single point with band energies, 2 runs (8 atoms, 128 k-points): 15 s (bands at 4 k-points) and 35 s (bands at 115 k-points) on 4 vCPUs (AMD EPYC).", "r²SCAN+SOC single point with band energies, 4 runs (8 atoms, 96 k-points): from 16 s (bands at 25 k-points) to 38 s (bands at 107 k-points) on 16 vCPUs (AMD EPYC), summing to 1.7 min.", "BoltzTraP2, band interpolation and Boltzmann transport (8 atoms, 12 bands, 208 irreducible k-points): 14 s on 4 vCPUs (AMD EPYC).", "BoltzTraP2, band interpolation and search for valleys (8 atoms, 12 bands, 208 irreducible k-points): 11 s on 4 vCPUs (AMD EPYC).", "Together these used 34 vCPU-minutes."]}}